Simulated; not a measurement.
{"formula": "Ce5NiPb3", "space_group": "P6_3/mcm", "property": "magnetic ground state among collinear orders", "method": {"name": "r²SCAN", "program": "dft", "known_error": "On compounds of Ce, Yb and the actinides in our tests, it told rightly whether a magnet has a net moment or is an antiferromagnet in 29 of 41, and gave moments to 30 of 43 that have no magnetic order."}, "notes": ["The moments are spins alone, and a site's is that within a sphere whose radius is about 0.4 of its atom's shortest bond.", "A label such as Ce1 counts that element's sites, in the structure's order.", "The values with spin–orbit coupling rest on a further run, with no atom moved and the spins started along c. All the others leave it out. A small change in Ce's spin doesn't show that the coupling matters little.", "The polarisation is averaged over about 0.1 eV.", "Moments that are too large can reverse the polarisation's sign, as they do in iron.", "r²SCAN leaves the 4f electron of trivalent Ce at the Fermi level, which can make an insulator a metal. A partly filled 4f shell has several states in r²SCAN, and a calculation can end in one that is up to 0.1 eV per atom above the lowest.", "In our tests r²SCAN made most magnetic metals' net moments too large, a few by over half. A weak moment can be several times too large, and even a large one may not be real.", "The moment on Ce is the spin alone, without the orbital moment, which opposes the spin and is usually larger."], "caution": "Some of these results are doubtful; see the notes after them.", "structure": {"cell": {"a": 9.554, "c": 6.924}, "sites": [["Ce", "4d", "1/3", "2/3", 0], ["Ce", "6g", 0.2388, 0, 0.25], ["Ni", "2b", 0, 0, 0], ["Pb", "6g", 0.6027, 0, 0.25]], "relaxed_in": "r²SCAN", "starting_structure": "a calculated one from the Materials Project"}, "values": {"magnetic_order": "ferromagnetic", "kind_of_order_is_decided_in_this_method": false, "net_moment_μB_per_formula_unit": 6.12, "magnetisation_T": 0.26, "site_moments_μB": {"Ce1": 1.21, "Ce2": 1.01, "Ni": -0.2, "Pb": -0.07}, "spin_polarisation_at_fermi_level_percent": 88, "with_spin_orbit": {"sizes_of_spin_moments_μB": {"Ce": {"from": 1.01, "to": 1.21}, "Ni": 0.18}, "net_spin_moment_μB_per_formula_unit": 6.2}, "without_it_on_the_same_k_points": {"sizes_of_spin_moments_μB": {"Ce": {"from": 1.01, "to": 1.21}, "Ni": 0.17}, "net_spin_moment_μB_per_formula_unit": 6.14}, "list_of_orders": [{"order": "parallel spins", "energy_meV_per_magnetic_atom": 0}, {"order": "spins opposed in none of the Ce1–Ce1 pairs at 3.46 Å, none of the Ce2–Ce2 pairs at 3.95 Å and all of the Ce1–Ce2 pairs at 4.10 Å (0.1 μB on Ni)", "energy_meV_per_magnetic_atom": 12.9}, {"order": "spins opposed in all of the Ce1–Ce1 pairs at 3.46 Å, none of the Ce2–Ce2 pairs at 3.95 Å and half of the Ce1–Ce2 pairs at 4.10 Å (no moment on Ni)", "energy_meV_per_magnetic_atom": 50}]}, "measured": ["The measured magnetic order of its Ce atoms is ferromagnetic, at low temperature (quoted by Dorsch et al., Inorganic Chemistry, 2026).", "A real order can be non-collinear, or repeat over a longer distance than any of the few arrangements that are calculated."], "ground_state": {"method": "r²SCAN", "program": "dft", "energy_above_hull_meV_per_atom": 72}, "notes_on_the_results": {"notes": ["The search of orders reached a lower form with another magnetic state, so the kind of order isn't decided.", "By their coarse meshes of k-points, the list's energies can be several meV off.", "The search of magnetic orders also led to another form, with space group P-62m and 30.44 Å³ per atom, which is 10 meV per atom lower, and which the energy above the hull doesn't count. That form is ferrimagnetic, with moments of up to 1.29 μB within atomic spheres.", "This is the lowest state, but for one that is told of below, found from 47 collinear starts. The list's distances and energies, per Ce, are from rougher runs with fewer k-points, on one structure close to the final one. With the two compared states relaxed and with the full k-points, the best other state (spins opposed in none of the Ce1–Ce1 pairs at 3.46 Å, 2/3 of Ce2–Ce2 at 3.95 Å and 2/3 of Ce1–Ce2 at 4.10 Å) lies 4.8 meV per Ce higher. The list leaves out further states, from +56 up.", "The best other state has relaxed into a structure that differs from the ground state's by a strain of up to 0.6% and shifts of up to 0.38 Å. A start with parallel spins that is relaxed from there falls into another state of its spins, and ends in another form, 10 meV per atom below the one whose results are given here. So the difference between the orders holds a change of structure, and isn't only a coupling of the spins.", "In its magnetic order, a distortion shifts atoms by up to 0.02 Å, which is averaged out in the structure that is given."]}}